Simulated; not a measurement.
{"formula": "SrMoO4", "space_group": "I4_1/a", "property": "point defect", "of": {"defect": "interstitial H"}, "method": {"name": "HSE06 supercell at one k-point, with the atoms held where r²SCAN left them after a search in PBEsol, and corrected for its size", "program": "VASP 6.6.1, with our DFT code for the band gap and the permittivities, and pydefect 0.10.1 for the correction", "known_error": "This sort of defect wasn't checked systematically, but donors' levels deeper than 0.1 eV were 0.3 eV from measured ones on average, and anion vacancies' 0.5 eV."}, "notes": ["Charges from +1 to −1 were calculated, in a supercell of 60 atoms whose images lie 10.4 Å apart. There, at one mean-value k-point, away from Γ, VASP relaxed ten defect structures with PBEsol, and then, with r²SCAN, the best at each charge that the defect held. A relaxation stops, often at its first step in the second functional, once it is predicted to gain under 4 meV more in the first or 8 meV in the second, and that gain is counted. One that runs out of steps may have up to 50 meV left. The size correction (after Kumagai and Oba) uses a static permittivity of 7.9 to 9.9 by axis.", "Only its likeliest places were calculated, so a lower one may have been missed. Only the nearest neighbours are listed, so longer bonds may be left out.", "The remaining notes are on the crystal's structure and ground state.", "In a wide-gap oxide of Ti, V, Nb, Ta, Mo or W, the gap in r²SCAN is typically 0 to 15% below the measured edge of absorption, by our tests."], "caution": "Some of these results are doubtful; see the notes after them.", "values": {"host_band_gap_eV": 5.25, "stable_charges": [1, 0, -1], "transition_levels": [{"charges": "+1/0", "above_valence_band_eV": 3.83, "below_conduction_band_eV": 1.41}, {"charges": "0/-1", "above_valence_band_eV": 4.92, "below_conduction_band_eV": 0.33}]}, "structure": {"origin_choice": 2, "cell": {"a": 5.411, "c": 11.984}, "sites": [["Sr", "4a", 0, 0.25, 0.125], ["Mo", "4b", 0, 0.25, 0.625], ["O", "16f", 0.1379, 0.0137, 0.7065]], "relaxed_in": "r²SCAN", "starting_structure": "a measured one from the Crystallography Open Database"}, "ground_state": {"method": "r²SCAN", "program": "our DFT code", "energy_above_hull_meV_per_atom": 0, "magnetic_order": "none"}, "notes_on_the_results": {"notes": ["VASP then ran HSE06 on three of the defect's structures and on the perfect cell, with the atoms held. Those are the states that were stable in r²SCAN or might become so, and the hybrid hasn't tested any other charge. The valence-band top is the perfect cell's highest level, moved by r²SCAN's step from its k-point to the true top, and the gap of 5.2 eV is HSE06's by our DFT code.", "As the Fermi level rises through the gap, the defect's charge goes from +1 to 0, then −1. (+1/0) lies 3.83 eV above the valence-band top and 1.41 eV below the conduction-band bottom. (0/−1) lies 4.92 eV above the valence-band top and 0.33 eV below the conduction-band bottom.", "Counting from the valence-band top, the study from r²SCAN's energies, in the same gap, has (+1/0) at 3.91 eV; (0/−1) at 4.61 eV.", "At a charge of +1, it has 1 O at 1.03 Å. At a charge of 0, with one unpaired electron and 85% of the atoms' spin on one Mo, it has 1 O at 1.00 Å. At a charge of −1, it has 1 Mo at 1.72 Å.", "In the study in r²SCAN, the last electron at a charge of −1 is bound hardly more deeply, if at all, than one that traps itself in the perfect crystal, which gains 0.76 eV with its self-interaction avoided. So it may belong or pass to the host, and that charge may not be stable. In such a compound of Mo, HSE06's gap may be too wide as well as too narrow, and the levels' depths err with it.", "The remaining notes are on the crystal's structure and ground state.", "Learned potentials relaxed some other structures of this formula and put them higher, and DFT didn't calculate them, so one may still be lower."]}, "run_times": {"this_property": ["Our DFT code, r²SCAN single point (12 atoms, 75 k-points): 3 s on 4 vCPUs (AMD EPYC).", "Our DFT code, HSE06 single point with band energies (12 atoms, 32 k-points, bands at 1 k-point): 15 s on 16 vCPUs (AMD EPYC).", "Our DFT code, r²SCAN single point with band energies (12 atoms, 128 k-points, bands at 4 k-points): 11 s on 4 vCPUs (AMD EPYC).", "Our DFT code, r²SCAN DFPT Γ-point phonons, permittivity and Born charges with their ground state (12 atoms, 75 k-points, 75-point k-mesh for the density and further k-points of its own for the field's response): 11 s on 16 vCPUs (AMD EPYC).", "pydefect, finite-size charge corrections, 12 runs: 2 to 3 s each on 4 vCPUs, summing to 25 s.", "Its runs, timed or not, include those on the perfect crystal, and the semilocal search for the defect's structures."]}}